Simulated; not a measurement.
{"formula": "PrP3O9·3H2O", "space_group": "P-6", "property": "Pockels effect", "method": {"name": "r²SCAN perturbation theory for χ⁽²⁾, the Raman tensors, the Born charges and the vibrations at Γ, in a clamped cell at 0 K and at low optical frequency", "program": "Our DFT code, with our own scripts for combining those by Veithen, Gonze and Ghosez's formula", "known_error": "In our tests on ten bulk crystals with gaps over 1.5 eV in r²SCAN, a main entry was typically 16% from the measured one and 0.6 to 1.3 times it, but three or four times off against films of AlN and GaN, and other entries were rougher."}, "notes": ["r is in Voigt's notation, with x along a and z along c. Symmetry gives the entries that aren't listed, and all change sign in the inverted crystal.", "Each largest value is over all polarisations of the light and directions of the field. The field's sense, which isn't given, is the one that makes r positive, and its parts' signs follow that.", "A field E changes the refractive index n by −n³rE/2.", "The groups that contain hydrogen are held in one orientation here. In a real crystal such groups often turn or are disordered, which can average their share of the effect away.", "The tests that give the known error had no compound of Pr.", "The remaining notes are on the crystal's structure and ground state.", "Pr is calculated as trivalent, with its 4f electrons held in the core, so their moment and levels are left out. Its PAW file is pslibrary's, regenerated with an added f projector that was set by agreement with VASP.", "Pr's filled 4f level can really lie above the anions' bands, and narrow the gap greatly.", "The gap in r²SCAN is usually too narrow, unless a real 4f level lies inside it."], "values": {"largest_r_pm_per_V": 0.87, "largest_n3r_pm_per_V": 3.38, "largest_n3r_over_the_permittivity_along_the_field_pm_per_V": 0.53, "of_the_largest_r": {"light_polarised": "along a", "field": "at θ = 90° from z and φ = −63° from x", "electrons_part_pm_per_V": 0.16, "ions_part_pm_per_V": 0.71, "clamped_permittivity_along_the_field": 6.41, "vibrations_that_give_most": [{"frequency_cm-1": 133, "part_pm_per_V": 0.2, "kinetic_energy": "52% on Pr, 33% on O and 14% on P"}, {"frequency_cm-1": 301, "part_pm_per_V": 0.19, "kinetic_energy": "76% on O and 22% on P"}, {"frequency_cm-1": 357, "part_pm_per_V": 0.13, "kinetic_energy": "96% on O"}]}, "r_pm_per_V": {"r22": 0.78, "r11": 0.4}, "electrons_parts_pm_per_V": {"r22": 0.16, "r11": 0.06}, "ions_parts_pm_per_V": {"r22": 0.62, "r11": 0.34}, "refractive_indices_for_light_polarised": {"across c": 1.57, "along c": 1.62}}, "structure": {"cell": {"a": 6.672, "c": 6.137}, "sites": [["Pr", "1a", 0, 0, 0], ["H", "6l", 0.0402, 0.4929, 0.1242], ["P", "3k", 0.386, 0.279, 0.5], ["O", "3j", 0.0325, 0.3999, 0], ["O", "3k", 0.476, 0.0974, 0.5], ["O", "6l", 0.2668, 0.2617, 0.2905]], "relaxed_in": "r²SCAN", "starting_structure": "a calculated one from the Materials Project"}, "ground_state": {"method": "r²SCAN", "program": "our DFT code", "energy_above_hull_meV_per_atom": 30, "magnetic_order_without_4f_moments": "none"}, "notes_on_the_results": {"notes": ["The electrons' response keeps r²SCAN's own gap, which is about 6.2 eV on its k-mesh, though a mesh can miss the band edges. The cell is clamped, as above its acoustic resonances, so the part that a piezoelectric strain adds is left out.", "The product n³r is largest for about the same light and field as r.", "The ratio of n³r to the clamped permittivity along the field is largest for about the same light and field as r."]}, "run_times": {"this_property": ["Our DFT code, r²SCAN DFPT Raman tensors and χ⁽²⁾ with their ground state (22 atoms, 3×3×3 k-mesh, 4×4×4 k-mesh for the field's response in a reduced basis): 6.0 min on 16 vCPUs (AMD EPYC).", "Our DFT code, r²SCAN DFPT Γ-point phonons, permittivity and Born charges with their ground state (22 atoms, 4×4×4 k-mesh): 5.2 min on 16 vCPUs (AMD EPYC).", "Together these used 3.0 vCPU-hours."]}}